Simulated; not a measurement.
{"formula": "RbLiRhF6", "space_group": "P312", "property": "relaxed structure and formation energy", "method": {"name": "r²SCAN", "program": "dft", "known_error": "On oxides and halides in our tests, it missed measured formation enthalpies by 0.07 eV per atom and volumes by 1% on average. Its competing phases and elements may have used any of our builds. Put on one zero, their energies agreed within 0.13 meV per atom in nine of ten, but about one magnetic run in fifty ended in another state."}, "notes": ["A learned potential took the relaxation's first steps, and DFT finished it. No distortion of lower symmetry was looked for, except any that an order of spins or orbitals brings, so the crystal may be unstable against one.", "The hull is built from a list of measured and predicted phases of these elements, in the same method. Most of those were relaxed by a learned potential and then loosely by DFT, which in a few left the potential's cell as it was.", "In our tests the cohesive energies of 22 transition metals missed by 0.4 eV per atom on average, and a compound carries its elements' errors in proportion.", "The formation energy is relative to bcc Rb, bcc Li, fcc Rh and F₂ molecules.", "Our list of phases has no other structure of this formula, so none was compared.", "The calculation leaves out spin–orbit coupling, which is strong on Rh, and can change or remove the moments, and with them the order and any gap.", "r²SCAN can choose the wrong magnetic order, or give one to a crystal that really has none."], "caution": "Some of these results are doubtful; see the notes after them.", "values": {"formation_energy_eV_per_atom": -2.411, "energy_above_hull_meV_per_atom": 33, "cohesive_energy_eV_per_atom": 3.86, "band_gap_eV": 0.38, "gap_is_direct": false, "least_direct_gap_eV": 0.49, "density_g_per_cm3": 3.51, "volume_Å3_per_atom": 16.24, "magnetic_order": "ferromagnetic", "kind_of_order_is_decided_in_this_method": false, "net_moment_μB_per_formula_unit": 1.0, "dimensions_of_bonding": 3, "is_polar": false, "nearest_neighbours_Å": {"Rh–F": 1.92, "Li–F": 2.05, "Rb–F": 2.77}, "neighbours": {"Rb": "6 F at 2.77 Å", "Li": "6 F at 2.05 Å [LiF₆ octahedron, angles 78 to 95°]", "Rh": "6 F at 1.92 Å [RhF₆ octahedron, angles 85 to 92°]", "F": "1 Rh at 1.92 Å, 1 Li at 2.05 Å and 1 Rb at 2.77 Å"}, "shortest_distances_of_other_pairs_Å": {"Li–Rh": 3.01}, "lowest_mixture_of_other_formulas": [{"formula": "Li2RhF6", "space_group": "P4_2/mnm", "share_of_atoms": 0.5, "formation_energy_eV_per_atom": -2.425, "structure_is_from": "the Materials Project"}, {"formula": "Rb2RhF6", "space_group": "P-3m1", "share_of_atoms": 0.5, "formation_energy_eV_per_atom": -2.463, "structure_is_from": "the Materials Project"}], "energy_above_that_mixture_meV_per_atom": 33}, "structure": {"cell": {"a": 5.212, "c": 6.213}, "sites": [["Rb", "1a", 0, 0, 0], ["Li", "1d", "1/3", "2/3", 0.5], ["Rh", "1f", "2/3", "1/3", 0.5], ["F", "6l", 0.3716, 0.0195, 0.6734]], "relaxed_in": "r²SCAN", "before_relaxation": {"source": "a calculated one from the Alexandria database", "space_group": "P312", "cell": {"a": 5.356, "c": 6.18}, "sites": [["Rb", "1a", 0, 0, 0], ["Li", "1d", "1/3", "2/3", 0.5], ["Rh", "1f", "2/3", "1/3", 0.5], ["F", "6l", 0.378, 0.0193, 0.6774]]}}, "notes_on_the_results": {"notes": ["The lowest orders that were compared lie within 1 meV per magnetic atom of each other, so in this method the crystal would order only below about 10 K, if at all, unless other pairs of spins couple more strongly.", "Through its 6 F, Li shares edges with 3 Rh. Through its 6 F, Rh shares edges with 3 Li. That count leaves out Rb.", "The magnetic order is undecided, since the lowest states are too close to rank with confidence.", "The band gap is indirect, from M to Γ. Both edges of the gap belong to the minority spin. The least direct gap within one spin lies at M.", "Without a U, the gap in r²SCAN of a compound with moments on an open d shell can be several times too narrow."]}, "run_times": {"relaxation_and_ground_state": ["The learned potential PET-MAD, first guess at the structure, which DFT may not use (9 atoms): 12 s on 4 vCPUs (Intel Xeon).", "r²SCAN single point, 11 runs: from 3 s (9 atoms, 81 k-points, light settings) to 14 s (9 atoms, 192 k-points, spin-polarised, light settings) on 4 vCPUs, summing to 93 s.", "r²SCAN single point, 4 runs (spin-polarised): from 9 s (18 atoms, 147 k-points) to 48 s (36 atoms, 48 k-points, light settings) on 16 vCPUs (Intel Xeon), summing to 88 s.", "r²SCAN relaxation (9 atoms, 150 k-points, spin-polarised, 6 steps): 7 s on 16 vCPUs (Intel Xeon).", "r²SCAN single point with band energies (9 atoms, 294 k-points, bands at 115 k-points, spin-polarised): 21 s on 16 vCPUs (Intel Xeon).", "r²SCAN single point with band energies (9 atoms, 294 k-points, bands at 15 k-points, spin-polarised): 11 s on 4 vCPUs (AMD EPYC).", "Together these used 39 vCPU-minutes."]}}